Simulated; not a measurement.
{"formula": "Rb4NaMg3F12", "space_group": "Im-3m", "property": "magnetic ordering temperature, exchange couplings and magnons", "method": {"name": "r²SCAN linear response, with a classical Monte Carlo", "program": "The DFT code and UppASD 6.0.2"}, "notes": ["These values belong to the calculated collinear order, which may well not be the real one, and another order would have others.", "The spins are turned slightly, with all the electrons free to relax, and the energy is mapped on E = −Σ J e·e over pairs of unit vectors, so a positive J favours parallel spins.", "The Curie–Weiss temperature is much rougher than an ordering temperature, and can have the wrong sign where couplings compete.", "A coupling's neighbours are the number of such pairs that an atom of its first site has, on average.", "An element's sites are numbered as they come in the structure.", "The remaining notes are on the crystal's structure and ground state.", "Without a U, r²SCAN can turn an insulating oxide or halide with moments into a metal.", "r²SCAN can give a metal moments that are too large, or that the real one lacks, and can choose the wrong order."], "caution": "Some of these results are doubtful; see the notes after them.", "values": {"curie_temperature_K": 34, "mean_field_temperature_K": 48, "curie_weiss_temperature_K": 45, "model_keeps_the_order": true, "magnon_bandwidth_meV": 514, "spin_wave_stiffness_meV_Å2": 431, "exchange_stiffness_pJ_per_m": 0.61, "mean_spins_with_what_they_induce_μB": {"F1": 0.06, "F2": 0.1}, "chief_couplings": [{"pair": "F1–F2", "distance_Å": 2.82, "neighbours": 4, "J_meV": 1.89}, {"pair": "F1–F2", "distance_Å": 4.15, "neighbours": 4, "J_meV": 0.42}, {"pair": "F1–F2", "distance_Å": 5.14, "neighbours": 8, "J_meV": -0.24}, {"pair": "F1–F2", "distance_Å": 5.75, "neighbours": 4, "J_meV": 0.55}, {"pair": "F1–F2", "distance_Å": 5.97, "neighbours": 4, "J_meV": 0.33}, {"pair": "F1–F1", "distance_Å": 2.93, "neighbours": 4, "J_meV": 0.48}, {"pair": "F1–F1", "distance_Å": 4.14, "neighbours": 2, "J_meV": 0.95}, {"pair": "F2–F2", "distance_Å": 3.15, "neighbours": 4, "J_meV": 1.1}, {"pair": "F2–F2", "distance_Å": 3.84, "neighbours": 1, "J_meV": 1.1}, {"pair": "F2–F2", "distance_Å": 4.95, "neighbours": 8, "J_meV": -0.52}]}, "structure": {"cell": {"a": 8.288}, "sites": [["Rb", "8c", 0.25, 0.25, 0.25], ["Na", "2a", 0, 0, 0], ["Mg", "6b", 0, 0.5, 0.5], ["F", "12d", 0.25, 0, 0.5], ["F", "12e", 0.2686, 0, 0]], "relaxed_in": "r²SCAN", "starting_structure": "a calculated one from the Alexandria database"}, "ground_state": {"method": "r²SCAN", "program": "dft", "energy_above_hull_meV_per_atom": 25, "magnetic_order": "ferromagnetic", "kind_of_order_is_decided_in_this_method": false}, "notes_on_the_results": {"notes": ["No d or f shell in it has a moment of over 0.25 μB, so the model takes the atoms with the largest moments for its spins. Such moments needn't act as rigid spins, so its temperatures may be far off.", "An oxide or a halide without a gap is often a false metal, whose couplings can be far from the real crystal's.", "In this calculation it is a metal.", "All of one atom's couplings add up to: F1 +12.3, F2 +12.5 meV. The model fades them out between 12 and 24 Å, and each sum is of the faded ones, though the chief couplings are given whole.", "In the model this order is stable against every small turn, so no spiral, canting or other order lies lower.", "Moments this small change their size as they turn, which the model leaves out, so the temperatures may be wrong by a factor of two or more. Couplings that oppose this order cancel 37% of those that favour it. The Monte Carlo's figure is sensitive to errors in that share.", "The magnons are from linear spin-wave theory without anisotropy. The higher magnons would be broadened by the electrons' spin flips. The model holds these small moments at a fixed size, so its magnons may be far off.", "The response is on a k-mesh of 343 points, with a smearing of 0.1 eV.", "A metal's distant couplings converge slowly. In our test on 142 metals of up to 16 atoms, by the force theorem, a k-mesh 1.5 times as fine, with the couplings faded out by 36 Å, changed the mean-field temperature by a median 1%. It changed those stiffnesses and magnon speeds that we would give as values by a median 3%, and one in ten by over 14%, and it reversed the order's stability against small turns in 9 of the metals.", "The remaining notes are on the crystal's structure and ground state.", "The magnetic order is undecided, since the lowest states are too close to rank with confidence.", "The ground state's Fermi level lies less than 0.1 eV below a gap of about 8.2 eV, with 1 hole between them for every 20 atoms. A functional without exact exchange, or a high symmetry, can spread out a carrier that the real crystal traps."]}, "run_times": {"this_property": ["r²SCAN single point (20 atoms, 4×4×4 k-mesh, spin-polarised, light settings): 12 s on 4 vCPUs (Intel Xeon).", "r²SCAN single point with exchange couplings (20 atoms, 7×7×7 k-mesh, spin-polarised): 7.8 min on 8 vCPUs (Intel Xeon).", "UppASD, classical Heisenberg Monte Carlo temperature scan with the model's ground state and spin waves (12 spins and 14,700 couplings per cell, supercells of some thousands of spins): 6.6 min on 2 vCPUs (AMD EPYC).", "Together these used 76 vCPU-minutes."]}}